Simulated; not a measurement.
{"material": "amorphous Zr₈₄Ti₁₁Hf₅ oxide", "family": "amorphous high-κ oxides", "design": {"base": "Zr", "second": "Hf", "second_percent": 5, "third": "Ti", "third_percent": 11, "fourth": null, "fourth_percent": 0, "nitrogen": 0}, "nominal_atomic_percent": {"Hf": 1.67, "O": 66.67, "Ti": 3.67, "Zr": 28.0}, "method": "One cell of this glass, which learned potentials quenched from the melt and DFT then relaxed. One cell's values scatter about the glass's. Springs kept the hot anions from pairing. So fast a quench leaves more disorder than a real glass has, and the composition may really crystallise or unmix. VASP then calculated the cells in r²SCAN+rVV10 at one k-point, without spin. A cell counts as relaxed if no force is over 0.15 eV/Å. A learned potential proposes how the ions follow a strain or a field, and directions in which it slides are pinned. That can leave one cell's modulus a fifth too high. The moduli are Voigt's averages, an upper bound. Neighbours are counted within 1.32 times the cation's usual distance to its three nearest anions, and their means are over the cations. The mean bond length averages each kind of bond's median. The formation energy is from the elements' crystals and molecules, whose runs had their own cutoff and k-meshes, with no correction. The electrons' responses are plain r²SCAN's. The spectrum is of independent electrons on a finer mesh, with the empty bands raised by HSE06's shift. Tauc's line is fitted where α is 30,000 to 200,000 per cm, and no gap is given where it ends well below the cells' lowest transitions. The index is at 633 nm, from ε∞ in a finite field, with that spectrum's dispersion.", "check_against_measurements": {"summary": "Against measurements on dense films and bulk glasses of oxides and oxynitrides, this method's mean error, and its root-mean-square error in a change, were: density 1% low and 5% (45 cases); Young's modulus 18% low and 21% (29 cases); index 1% high and 3% (34 cases); dielectric constant κ 3% low and 37% (76 cases); Tauc gap 13% low and 23% (31 cases, and 1 with no value). Over amorphous materials of all sorts, they were 1% high and 2% for 50 bond lengths, and 1% high and 13% for 53 coordination numbers. No formation energy or thermal conductivity was compared.", "properties": {"density": {"bar": "met", "least_change_taken_as_resolved": "12%"}, "Young's modulus": {"bar": "missed, with an error in a change of 21% (23% among films), against a bar of 11% and 64% for predicting no change", "least_change_taken_as_resolved": "26%"}, "refractive index": {"bar": "missed, with an error in a change of 4.1% among films, against a bar of 3.5% and 19% for predicting no change", "least_change_taken_as_resolved": "7%"}, "dielectric constant κ": {"bar": "missed, with an error in a change of 37% (45% among films), against a bar of 15% and 90% for predicting no change", "least_change_taken_as_resolved": "57%"}, "Tauc gap": {"bar": "missed, with an error in a change of 23%, against a bar of 9% and 39% for predicting no change", "least_change_taken_as_resolved": "26%"}, "mean bond length": {"bar": "missed, with an error in a change of 2.7% among films, against a bar of 2% and 22% for predicting no change", "least_change_taken_as_resolved": "4%"}, "mean coordination number": {"bar": "missed, with an error in a change of 13% (15% among films), against a bar of 10% and 69% for predicting no change", "least_change_taken_as_resolved": "17%"}}}, "known_limit": "In the comparison with measurements, five of nine films with much La or Zr had a calculated κ of 1.6 to 1.8 times the measured one, though two of LaLuO₃ had a third too little. So a rise in κ that comes from adding either may not be real.", "atoms_in_the_cell": {"Hf": 2, "O": 68, "Ti": 4, "Zr": 28}, "density_g_per_cm3": 5.454, "youngs_modulus_gpa": 139.794, "mean_coordination": 6.471, "mean_bond_length_angstrom": 2.107, "formation_energy_ev_per_atom": -3.623, "static_dielectric_constant": 20.394, "refractive_index": 2.186, "tauc_gap_ev": 4.289, "bulk_modulus_gpa": 131.725, "shear_modulus_gpa": 52.827, "electronic_dielectric_constant": 4.607, "hse06_gap_between_levels_at_gamma_ev": 4.272, "failures": [], "structure_from_the_learned_potential": {"cubic_cell_side_angstrom": 10.839, "positions_angstrom": {"Hf": [[1.941, 5.446, 1.459], [5.724, 4.37, 1.661]], "O": [[8.279, 10.486, 6.453], [2.001, 0.956, 0.753], [7.765, 4.841, 2.228], [6.645, 0.24, 3.906], [6.244, 8.152, 10.579], [3.783, 0.133, 8.704], [1.532, 9.37, 3.094], [10.194, 4.844, 0.91], [0.692, 3.276, 8.449], [0.13, 7.606, 4.277], [9.086, 7.223, 2.228], [8.536, 5.619, 4.674], [3.86, 8.438, 5.385], [9.109, 2.844, 6.956], [5.563, 5.887, 0.108], [1.098, 5.31, 3.382], [6.624, 3.297, 0.341], [8.104, 7.967, 8.834], [10.681, 0.589, 6.757], [10.408, 2.186, 10.703], [0.681, 7.038, 1.085], [1.422, 3.365, 1.715], [6.479, 8.564, 2.556], [10.57, 6.667, 9.516], [0.54, 9.241, 8.975], [10.084, 3.685, 3.932], [2.984, 8.541, 8.459], [8.129, 5.819, 10.512], [3.785, 4.353, 1.079], [10.74, 5.858, 6.958], [4.216, 9.511, 0.438], [5.75, 4.937, 8.687], [1.818, 4.768, 10.339], [4.819, 1.868, 5.607], [8.476, 3.123, 9.319], [0.85, 3.823, 5.641], [1.094, 0.915, 9.141], [1.272, 9.319, 6.089], [5.105, 5.75, 5.791], [6.561, 10.077, 8.769], [3.871, 0.249, 3.408], [9.215, 8.037, 6.593], [3.453, 3.687, 6.808], [6.875, 3.474, 5.732], [6.192, 1.988, 7.775], [2.591, 1.016, 6.644], [5.873, 3.409, 3.425], [9.25, 0.124, 9.482], [1.486, 9.249, 0.499], [5.549, 7.699, 8.04], [9.39, 9.722, 3.846], [3.233, 6.906, 0.028], [3.486, 2.958, 9.426], [8.591, 1.653, 4.616], [3.97, 8.726, 2.88], [8.04, 5.686, 7.862], [2.921, 5.943, 8.33], [5.691, 6.184, 2.749], [3.128, 6.545, 2.645], [5.726, 10.207, 6.179], [2.261, 6.323, 5.733], [3.064, 3.283, 4.028], [6.815, 8.069, 5.087], [1.01, 1.592, 4.123], [10.212, 10.764, 1.742], [7.431, 10.719, 1.021], [9.63, 8.754, 0.299], [8.496, 2.347, 2.176]], "Ti": [[6.754, 6.511, 9.483], [9.461, 6.784, 8.005], [1.211, 3.439, 3.472], [9.685, 6.48, 0.505]], "Zr": [[3.95, 4.985, 9.913], [1.593, 2.695, 10.474], [2.992, 1.354, 4.719], [4.857, 7.587, 1.412], [4.783, 9.303, 9.323], [10.556, 8.777, 2.314], [7.912, 9.61, 10.321], [4.151, 1.916, 7.781], [8.621, 3.525, 0.514], [3.944, 6.982, 6.799], [1.506, 7.701, 9.943], [10.167, 9.543, 5.703], [7.441, 6.935, 3.395], [1.879, 10.263, 7.791], [8.011, 3.662, 3.858], [10.569, 5.694, 4.9], [4.798, 3.941, 5.12], [1.651, 4.618, 7.335], [8.351, 0.41, 2.664], [2.375, 7.717, 4.136], [7.281, 3.762, 7.81], [6.861, 1.063, 5.823], [2.869, 10.276, 1.748], [0.146, 10.67, 10.662], [10.366, 2.164, 5.517], [5.441, 9.428, 4.171], [7.174, 8.877, 7.018], [9.973, 1.866, 8.609]]}}, "structure_relaxed_by_dft": {"cubic_cell_side_angstrom": 10.846, "positions_angstrom": {"Hf": [[1.947, 5.446, 1.47], [5.734, 4.378, 1.657]], "O": [[8.303, 10.486, 6.449], [1.997, 0.958, 0.75], [7.765, 4.852, 2.209], [6.656, 0.243, 3.926], [6.24, 8.161, 10.581], [3.78, 0.124, 8.705], [1.53, 9.424, 3.134], [10.188, 4.839, 0.904], [0.683, 3.286, 8.449], [0.138, 7.606, 4.262], [9.102, 7.217, 2.23], [8.539, 5.621, 4.662], [3.883, 8.448, 5.4], [9.091, 2.8, 6.951], [5.571, 5.896, 0.107], [1.099, 5.292, 3.378], [6.625, 3.297, 0.326], [8.113, 7.976, 8.834], [10.715, 0.574, 6.75], [10.409, 2.178, 10.712], [0.671, 7.031, 1.077], [1.441, 3.364, 1.71], [6.479, 8.577, 2.556], [10.587, 6.687, 9.516], [0.562, 9.263, 9.012], [10.089, 3.688, 3.939], [2.991, 8.535, 8.449], [8.141, 5.846, 10.493], [3.789, 4.37, 1.087], [10.728, 5.845, 6.951], [4.19, 9.507, 0.431], [5.758, 4.936, 8.701], [1.815, 4.778, 10.352], [4.827, 1.868, 5.618], [8.502, 3.14, 9.313], [0.85, 3.818, 5.64], [1.093, 0.926, 9.144], [1.285, 9.294, 6.09], [5.115, 5.749, 5.812], [6.562, 10.082, 8.772], [3.9, 0.27, 3.407], [9.234, 8.034, 6.604], [3.45, 3.683, 6.807], [6.886, 3.475, 5.734], [6.198, 1.996, 7.787], [2.602, 1.015, 6.651], [5.883, 3.425, 3.423], [9.256, 0.118, 9.491], [1.45, 9.252, 0.568], [5.567, 7.689, 8.043], [9.379, 9.703, 3.838], [3.233, 6.906, 0.029], [3.487, 2.959, 9.437], [8.608, 1.655, 4.606], [3.963, 8.75, 2.892], [8.028, 5.698, 7.855], [2.929, 5.932, 8.334], [5.681, 6.195, 2.751], [3.099, 6.592, 2.644], [5.741, 10.214, 6.198], [2.265, 6.33, 5.741], [3.066, 3.291, 4.033], [6.83, 8.076, 5.09], [1.021, 1.59, 4.121], [10.212, 10.778, 1.751], [7.429, 10.726, 1.018], [9.628, 8.759, 0.308], [8.489, 2.349, 2.173]], "Ti": [[6.741, 6.517, 9.483], [9.463, 6.782, 8.019], [1.214, 3.428, 3.467], [9.686, 6.484, 0.517]], "Zr": [[3.953, 4.977, 9.919], [1.582, 2.702, 10.48], [2.999, 1.358, 4.727], [4.837, 7.593, 1.424], [4.781, 9.304, 9.325], [10.586, 8.782, 2.301], [7.912, 9.617, 10.321], [4.158, 1.91, 7.795], [8.627, 3.513, 0.503], [3.95, 6.985, 6.812], [1.508, 7.719, 9.973], [10.179, 9.535, 5.689], [7.442, 6.949, 3.391], [1.879, 10.274, 7.789], [8.011, 3.666, 3.851], [10.572, 5.688, 4.89], [4.807, 3.94, 5.132], [1.646, 4.632, 7.338], [8.354, 0.4, 2.665], [2.37, 7.764, 4.163], [7.296, 3.766, 7.808], [6.889, 1.061, 5.84], [2.874, 10.302, 1.759], [0.147, 10.691, 10.682], [10.376, 2.158, 5.514], [5.445, 9.444, 4.179], [7.185, 8.876, 7.017], [9.981, 1.853, 8.61]]}}, "run_times": ["melt and quench on the learned potential PET-MAD-S 1.6 (with VASP's single points, to correct its pressure), 6 runs (99 to 102 atoms): 6,839 to 10,862 s each on 4 vCPUs (AMD EPYC).", "r²SCAN+rVV10 relaxation in VASP, 6 runs (99 to 102 atoms): 429 to 1,232 s each on 16 vCPUs (AMD EPYC).", "r²SCAN response to a field in VASP, 4 runs (99 to 102 atoms): 1,987 to 3,108 s each on 16 vCPUs (AMD EPYC, Intel Xeon).", "r²SCAN+rVV10 force constants in VASP, 4 runs (99 to 102 atoms): 412 to 1,106 s each on 16 vCPUs (AMD EPYC).", "r²SCAN+rVV10 elastic constants in VASP, 6 runs (99 to 102 atoms): 985 to 1,705 s each on 16 vCPUs (AMD EPYC).", "HSE06 levels in VASP, 4 runs (99 to 102 atoms): 305 to 394 s each on 16 vCPUs (AMD EPYC).", "r²SCAN optical spectrum in VASP, 4 runs (99 to 102 atoms): 831 to 2,528 s each on 16 vCPUs (AMD EPYC, Intel Xeon)."]}